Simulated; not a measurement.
{"formula": "Pd9GaSn2", "space_group": "P4/mmm", "property": "Bader charges", "method": {"name": "r²SCAN, with Bader's analysis of the density", "program": "our DFT code", "known_error": "In our tests on over 100 crystals, our DFT code's and VASP's mean charges of an element differed by 0.01 e in the median, and by about 0.3 e at most, in perchlorates, where our DFT code's match a calculation with all the electrons."}, "notes": ["Sites are numbered by element in the order of the structure's list, and are given only where an element's atoms differ by 0.05 e or more.", "A Bader charge is not an oxidation state: in a salt it's usually smaller, and in an alloy it also counts how the atoms share the space.", "Our own script averages the atoms' charges, and gives any maximum of the density on a bond between two like atoms of a non-metal or metalloid to those atoms.", "Electrons between the atoms, as in an electride, count as an atom's unless the density has a maximum there.", "The values leave out spin–orbit coupling."], "structure": {"cell": {"a": 3.977, "c": 11.815}, "sites": [["Pd", "1a", 0, 0, 0], ["Pd", "2e", 0, 0.5, 0.5], ["Pd", "2g", 0, 0, 0.3302], ["Pd", "4i", 0, 0.5, 0.1591], ["Ga", "1c", 0.5, 0.5, 0], ["Sn", "2h", 0.5, 0.5, 0.328]], "relaxed_in": "r²SCAN", "starting_structure": "a calculated one from the Alexandria database"}, "values": {"mean_charges_e": {"Pd": -0.27, "Ga": 0.67, "Sn": 0.88}, "charges_of_unlike_sites_e": {"Pd1": -0.21, "Pd2": -0.28, "Pd3": -0.3, "Pd4": -0.27}, "mean_basin_volumes_Å3": {"Pd": 16.0, "Ga": 12.2, "Sn": 15.4}}, "ground_state": {"method": "r²SCAN", "program": "our DFT code", "energy_above_hull_meV_per_atom": 26, "magnetic_order": "none"}, "run_times": {"this_property": ["Our DFT code, r²SCAN single point with Bader charges (12 atoms, 486 k-points): 39 s on 4 vCPUs (AMD EPYC)."]}}